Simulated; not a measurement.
{"formula": "MnIrGe2", "space_group": "P2_1", "property": "band gap", "method": {"name": "HSE06, without phonons or spin–orbit coupling", "program": "dft", "known_error": "In our tests HSE06 closed several narrow gaps, of up to 0.3 eV, and an optical one of 0.75 eV. A zero can also be false where the real crystal has a lower symmetry."}, "notes": ["The remaining notes are on the crystal's structure and ground state.", "r²SCAN can give a metal moments that are too large, or that the real one lacks, and can choose the wrong order."], "values": {"band_gap_eV": 0.0}, "structure": {"cell": {"a": 4.997, "b": 4.848, "c": 4.821, "beta": 90.7}, "sites": [["Mn", "2a", 0.1162, 0, 0.1345], ["Ir", "2a", 0.3676, 0.7651, 0.6233], ["Ge", "2a", 0.089, 0.474, 0.3261], ["Ge", "2a", 0.4005, 0.2945, 0.8437]], "relaxed_in": "r²SCAN", "starting_structure": "a calculated one from the Alexandria database"}, "ground_state": {"method": "r²SCAN", "program": "dft", "energy_above_hull_meV_per_atom": 172, "band_gap_eV": 0.0, "band_gap_with_spin_orbit_eV": 0.0, "magnetic_order": "antiferromagnetic"}, "run_times": {"this_property": ["HSE06 single point with band energies (16 atoms, 64 k-points, bands at 9 k-points, spin-polarised): 3.2 min on 16 vCPUs (Intel Xeon).", "HSE06 single point (16 atoms, 64 k-points, spin-polarised): 37 s on 16 vCPUs (AMD EPYC).", "Together these used 61 vCPU-minutes."]}}